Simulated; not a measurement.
{"material": "amorphous SiO₂/largely crystalline HfO₂ with an oxide layer of 75% Ba and 25% Sr", "family": "dipole layers between amorphous silica and largely crystalline hafnia", "design": {"dopant": "Sr", "codopant": "Ba", "share": 75}, "added_cations_1e14_per_cm2": {"Ba": 5.44, "Sr": 1.81}, "method": "Learned potentials made this structure. NEP89 quenched the two films, and PET-MAD relaxed them, and then, with every mass set to 25 u, melted the middle of the stack at 5000 K, held it at 3200 K for 4.5 ps, cooled it to 1400 K in 9 ps and then to 100 K, and relaxed it. r²SCAN at 500 eV (PAW, Γ point, dipole correction) then relaxed it for up to 12 steps, towards 0.12 eV/Å. Atoms tagged 0 stayed where the potentials put them, and those tagged 2 moved as one body. The undoped stacks' and crystalline oxides' values were calculated beforehand in the DFT code, with the same PAW files. A threshold shift is the vacuum step of a blank, which is the same stack with a layer of HfO₂, less this stack's.", "check_against_measurements": "This method missed its check: for six elements, differences between mean shifts were 0.32 V off, where 0.25 was allowed and predicting no change gives 0.44. That supports a large change's direction, and not its size. The other quantities are unchecked. No measured shift was compared for Ba. Measured with Sr alone, in other stacks: the most negative of five caps of unknown dose (Kirsch et al., Applied Physics Letters, 2008), whose shifts were 0.25 to 0.6 V in size (Sivasubramani et al., VLSI Symposium 2007).", "limits": "There is no silicon channel, gate metal or fixed charge, and the layer was put at the interface by hand. The potentials have no explicit long-range electrostatics. PET-MAD's energies favour large dipoles more than r²SCAN's do, so it probably exaggerates differences between layers. The slab's free faces can set its gap. The melt's height is fixed by an assumed volume for each oxide, which the added thickness mostly repeats.", "note": "This is one small glass. Its step scatters from glass to glass by 0.6 to 1.2 V, depending on the layer, so only the mean of many is a prediction. A state's shares are as the DFT code divides it among the atoms, and another division would give other shares.", "zero_of_the_shifts": "The blank only adds HfO₂ to HfO₂, which should shift nothing, yet its vacuum step lies 0.26 ± 0.05 V from that of the stack with no layer, for an unknown cause. So the zero of these shifts is unsure by about that much, and those from the blank were mostly more negative than the measured ones.", "threshold_shift_of_all_cells_V": {"mean": -1.369, "standard_error": 0.078, "cells": 128, "mean_from_the_stack_with_no_layer": -1.104}, "r2SCAN": {"vacuum_step_hafnia_less_silica_eV": -1.482, "slab_gap_eV": 3.839, "highest_filled_state_shares": {"O": 0.95, "Si": 0.03, "Hf": 0.0, "Sr": 0.01, "Ba": 0.01}, "lowest_empty_state_shares": {"O": 0.55, "Si": 0.06, "Hf": 0.27, "Sr": 0.01, "Ba": 0.11}, "threshold_shift_V": 0.336, "largest_force_left_eV_per_angstrom": 0.105, "dopants": {"Ba": {"effective_coordination_number": 4.58, "oxygen_bond_angstrom": 2.629, "share_of_its_oxygens_on_Si": 0.62, "share_of_its_oxygens_on_Hf": 0.46}, "Sr": {"effective_coordination_number": 4.72, "oxygen_bond_angstrom": 2.496, "share_of_its_oxygens_on_Si": 0.73, "share_of_its_oxygens_on_Hf": 0.36}}, "Si_O_Si_bridges": 41, "oxygens_on_one_Si": 14, "O_O_bonds": 0}, "structure_from_the_learned_potentials": {"cell_angstrom": [10.5, 10.5, 30.0], "elements": "O O O O O O O O O Si O O Si Si O Si Si Si O O O O O O O Si O O O O O Si O O O O O O O O O O Si Si Si O Si O O O Si O O O Si Si O O Si Si Si O Si O Si Si O O Si O Si Si O Hf O O Hf Hf Hf O O Hf Hf O O O O Hf O O O O Hf Hf Hf Hf Hf O O O O Hf Hf O O O Hf O Hf O O O Hf Hf O O Hf O O Hf O Hf O O O Hf Hf O O O O O O Hf O O O O O O O O O O Sr Ba O Ba Ba O O O Ba Ba O O Ba Sr O O", "tags": "0110111011010100010100100010011100100001110011011111110100010000010011112111221212211112112211111122211222221222112122222212122111112212221211111111111111111111", "positions_angstrom": [[2.528, 2.356, 7.983], [5.056, 8.737, 15.536], [9.788, 0.557, 10.591], [9.384, 2.866, 5.711], [3.937, 2.667, 13.251], [3.445, 4.428, 11.362], [9.149, 2.586, 12.059], [5.701, 1.542, 8.369], [4.98, 2.286, 10.98], [2.281, 8.003, 10.058], [9.777, 0.232, 5.98], [5.886, 4.448, 12.533], [1.121, 2.605, 8.757], [10.348, 3.339, 12.949], [4.651, 5.591, 5.441], [5.046, 5.304, 8.595], [5.757, 1.38, 6.756], [10.0, 9.583, 9.959], [10.267, 6.33, 7.796], [9.449, 4.339, 13.881], [6.161, 8.542, 8.098], [0.676, 4.146, 8.601], [3.646, 10.403, 17.161], [8.3, 8.687, 6.429], [2.06, 7.514, 8.581], [2.782, 2.344, 6.365], [3.682, 0.457, 14.606], [6.246, 7.569, 5.655], [6.214, 5.723, 7.563], [2.124, 6.751, 11.072], [1.085, 9.152, 10.305], [2.247, 5.361, 12.002], [2.756, 3.814, 5.677], [6.211, 10.37, 6.282], [7.471, 2.059, 10.192], [10.495, 1.789, 7.916], [9.468, 9.701, 8.435], [2.093, 6.323, 6.272], [4.251, 1.66, 6.143], [3.794, 8.741, 10.018], [1.342, 2.182, 10.256], [6.297, 8.675, 10.724], [6.706, 8.83, 6.601], [8.045, 3.649, 6.297], [3.801, 9.738, 15.722], [5.778, 2.124, 15.12], [3.29, 5.213, 6.259], [8.99, 8.597, 10.764], [0.866, 4.454, 12.169], [5.004, 6.584, 9.609], [4.241, 2.066, 14.781], [5.718, 4.035, 9.359], [7.726, 0.096, 11.984], [2.748, 5.886, 13.426], [1.117, 7.121, 7.31], [8.513, 1.346, 11.217], [1.428, 1.684, 5.716], [7.371, 4.934, 5.469], [9.78, 4.975, 8.562], [4.654, 3.539, 12.054], [6.162, 5.963, 5.958], [6.855, 2.518, 6.32], [9.676, 9.382, 6.864], [8.59, 4.231, 7.737], [10.389, 1.69, 6.284], [5.335, 8.188, 9.511], [3.717, 4.89, 7.79], [0.492, 8.458, 6.619], [7.65, 8.967, 11.647], [9.196, 5.331, 9.984], [5.973, 2.463, 9.682], [2.087, 7.71, 16.759], [3.506, 9.118, 24.559], [1.757, 6.796, 20.35], [10.492, 0.32, 20.862], [7.053, 2.878, 20.868], [1.757, 2.717, 24.129], [1.757, 7.966, 24.126], [10.395, 4.267, 18.951], [7.009, 6.677, 24.495], [3.553, 5.657, 20.825], [3.506, 5.302, 23.028], [5.257, 7.965, 24.127], [0.732, 2.268, 13.751], [0.152, 2.852, 20.367], [8.607, 3.022, 18.826], [6.966, 5.596, 20.932], [0.01, 0.052, 23.028], [10.349, 9.877, 16.961], [5.083, 8.374, 18.817], [0.005, 3.868, 24.552], [5.256, 9.432, 22.739], [1.797, 1.689, 20.534], [5.265, 1.843, 20.403], [5.128, 6.923, 20.386], [5.603, 7.3, 17.018], [7.072, 4.257, 19.378], [5.308, 0.358, 19.056], [0.008, 6.678, 24.495], [3.508, 1.428, 24.501], [1.758, 4.181, 22.737], [6.897, 9.594, 19.12], [3.521, 9.724, 19.121], [8.759, 9.436, 22.735], [1.759, 1.455, 22.547], [8.76, 6.707, 22.541], [8.757, 2.715, 24.122], [0.008, 9.12, 24.553], [8.741, 1.611, 20.411], [7.004, 3.866, 24.548], [5.254, 1.453, 22.541], [7.008, 1.426, 24.492], [8.787, 6.831, 20.461], [0.108, 9.738, 18.866], [5.257, 6.704, 22.544], [3.476, 6.805, 16.824], [5.255, 2.716, 24.122], [8.756, 4.185, 22.734], [8.762, 1.456, 22.539], [0.006, 5.301, 23.027], [1.76, 6.703, 22.544], [7.007, 0.05, 23.026], [0.745, 6.974, 16.296], [3.507, 3.869, 24.555], [1.729, 0.503, 18.888], [7.006, 5.302, 23.027], [3.507, 0.051, 23.033], [0.657, 3.36, 17.409], [3.415, 2.77, 20.225], [10.461, 5.593, 20.934], [6.429, 6.154, 15.668], [3.476, 0.301, 20.898], [1.76, 9.43, 22.735], [8.758, 7.968, 24.123], [7.263, 8.467, 17.446], [3.507, 6.676, 24.499], [0.007, 1.427, 24.499], [5.254, 4.183, 22.733], [3.33, 8.127, 20.484], [7.008, 9.118, 24.552], [7.052, 0.348, 20.898], [3.219, 2.805, 15.782], [1.508, 5.541, 18.879], [1.93, 8.404, 18.288], [1.329, 1.238, 16.279], [5.067, 6.955, 13.509], [10.37, 8.016, 19.961], [3.559, 4.204, 18.017], [9.016, 8.184, 15.619], [5.655, 3.055, 18.755], [7.141, 8.075, 20.39], [8.704, 0.095, 18.979], [1.383, 4.746, 15.247], [2.321, 0.922, 11.882], [8.728, 5.597, 18.852], [5.685, 5.864, 18.657], [7.424, 3.777, 15.484], [8.135, 5.422, 11.9], [2.409, 8.858, 15.571], [7.586, 7.956, 12.883]]}, "structure_after_r2SCAN": {"cell_angstrom": [10.5, 10.5, 30.0], "elements": "O O O O O O O O O Si O O Si Si O Si Si Si O O O O O O O Si O O O O O Si O O O O O O O O O O Si Si Si O Si O O O Si O O O Si Si O O Si Si Si O Si O Si Si O O Si O Si Si O Hf O O Hf Hf Hf O O Hf Hf O O O O Hf O O O O Hf Hf Hf Hf Hf O O O O Hf Hf O O O Hf O Hf O O O Hf Hf O O Hf O O Hf O Hf O O O Hf Hf O O O O O O Hf O O O O O O O O O O Sr Ba O Ba Ba O O O Ba Ba O O Ba Sr O O", "tags": "0110111011010100010100100010011100100001110011011111110100010000010011112111221212211112112211111122211222221222112122222212122111112212221211111111111111111111", "positions_angstrom": [[2.528, 2.356, 7.983], [4.796, 9.046, 15.394], [9.756, 0.6, 10.576], [9.384, 2.866, 5.711], [3.807, 2.92, 13.171], [3.352, 4.515, 11.175], [9.099, 2.654, 11.996], [5.701, 1.542, 8.369], [4.93, 2.352, 10.966], [2.26, 8.07, 10.033], [9.777, 0.232, 5.98], [5.769, 4.631, 12.387], [1.121, 2.605, 8.757], [10.25, 3.457, 12.887], [4.651, 5.591, 5.441], [5.046, 5.304, 8.595], [5.757, 1.38, 6.756], [9.984, 9.627, 9.958], [10.267, 6.33, 7.796], [9.308, 4.456, 13.783], [6.161, 8.542, 8.098], [0.676, 4.146, 8.601], [3.355, 10.732, 17.011], [8.3, 8.687, 6.429], [2.06, 7.514, 8.581], [2.782, 2.344, 6.365], [3.523, 0.808, 14.509], [6.246, 7.569, 5.655], [6.214, 5.723, 7.563], [2.063, 6.864, 11.082], [1.07, 9.217, 10.281], [2.206, 5.426, 11.92], [2.756, 3.814, 5.677], [6.211, 10.37, 6.282], [7.436, 2.084, 10.16], [10.495, 1.789, 7.916], [9.468, 9.701, 8.435], [2.093, 6.323, 6.272], [4.251, 1.66, 6.143], [3.785, 8.774, 9.978], [1.318, 2.196, 10.258], [6.269, 8.703, 10.719], [6.706, 8.83, 6.601], [8.045, 3.649, 6.297], [3.554, 10.064, 15.579], [5.585, 2.49, 15.141], [3.29, 5.213, 6.259], [8.969, 8.653, 10.783], [0.804, 4.568, 12.149], [4.996, 6.601, 9.594], [4.061, 2.418, 14.736], [5.73, 4.051, 9.352], [7.682, 0.162, 11.962], [2.773, 5.91, 13.333], [1.117, 7.121, 7.31], [8.483, 1.398, 11.182], [1.428, 1.684, 5.716], [7.371, 4.934, 5.469], [9.78, 4.975, 8.562], [4.56, 3.681, 11.938], [6.162, 5.963, 5.958], [6.855, 2.518, 6.32], [9.676, 9.382, 6.864], [8.59, 4.231, 7.737], [10.389, 1.69, 6.284], [5.318, 8.205, 9.494], [3.717, 4.89, 7.79], [0.492, 8.458, 6.619], [7.615, 9.037, 11.634], [9.21, 5.33, 9.986], [5.937, 2.476, 9.674], [1.788, 8.106, 16.598], [3.131, 9.622, 24.408], [1.382, 7.227, 20.194], [10.125, 0.792, 20.704], [6.69, 3.347, 20.73], [1.382, 3.221, 23.978], [1.383, 8.47, 23.975], [10.021, 4.713, 18.755], [6.634, 7.181, 24.344], [3.18, 6.118, 20.677], [3.131, 5.806, 22.877], [4.882, 8.469, 23.976], [0.612, 2.397, 13.723], [-0.201, 3.306, 20.162], [8.216, 3.466, 18.651], [6.608, 6.068, 20.787], [-0.364, 0.557, 22.877], [9.994, 10.305, 16.794], [4.738, 8.806, 18.682], [-0.37, 4.372, 24.401], [4.881, 9.937, 22.588], [1.431, 2.127, 20.371], [4.896, 2.291, 20.246], [4.755, 7.381, 20.25], [5.326, 7.669, 16.919], [6.695, 4.71, 19.248], [4.94, 0.798, 18.917], [-0.367, 7.182, 24.344], [3.134, 1.932, 24.35], [1.383, 4.686, 22.586], [6.535, 10.042, 18.975], [3.162, 10.152, 18.97], [8.384, 9.94, 22.584], [1.384, 1.959, 22.396], [8.386, 7.211, 22.39], [8.382, 3.219, 23.97], [-0.367, 9.624, 24.402], [8.374, 2.069, 20.249], [6.629, 4.37, 24.397], [4.879, 1.958, 22.39], [6.633, 1.93, 24.341], [8.42, 7.292, 20.303], [-0.256, 10.19, 18.687], [4.882, 7.208, 22.392], [3.172, 7.201, 16.706], [4.88, 3.22, 23.971], [8.382, 4.689, 22.583], [8.388, 1.961, 22.388], [-0.368, 5.805, 22.876], [1.385, 7.208, 22.392], [6.632, 0.554, 22.875], [0.463, 7.354, 16.111], [3.132, 4.373, 24.403], [1.377, 0.935, 18.714], [6.631, 5.806, 22.875], [3.132, 0.555, 22.881], [0.224, 3.799, 17.192], [3.037, 3.214, 20.052], [10.085, 6.067, 20.781], [6.231, 6.457, 15.678], [3.099, 0.76, 20.747], [1.385, 9.934, 22.584], [8.384, 8.472, 23.972], [6.949, 8.869, 17.351], [3.132, 7.181, 24.347], [-0.367, 1.931, 24.347], [4.88, 4.687, 22.581], [2.94, 8.577, 20.324], [6.633, 9.622, 24.401], [6.682, 0.824, 20.74], [2.99, 3.158, 15.684], [1.146, 5.954, 18.735], [1.581, 8.832, 18.098], [1.089, 1.601, 16.122], [4.985, 7.1, 13.43], [9.995, 8.463, 19.761], [3.214, 4.646, 17.872], [8.693, 8.51, 15.507], [5.298, 3.494, 18.613], [6.789, 8.546, 20.259], [8.34, 0.554, 18.824], [1.149, 5.124, 15.085], [2.268, 0.994, 11.959], [8.357, 6.047, 18.69], [5.314, 6.288, 18.559], [7.36, 3.992, 15.597], [8.014, 5.505, 11.816], [2.137, 9.23, 15.386], [7.543, 8.063, 12.898]]}, "run_times": ["melt and quench of 2 cells with the learned potential PET-MAD, 64 runs (160 atoms): 3,698 to 8,943 s each on 4 vCPUs (AMD EPYC, Intel Xeon).", "r²SCAN relaxation, 128 runs (160 atoms): 133 to 767 s each on 16 vCPUs (AMD EPYC, Intel Xeon).", "HSE06 single point, 4 runs (160 atoms): 456 to 1,087 s each on 16 vCPUs (AMD EPYC, Intel Xeon)."]}